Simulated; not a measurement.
{"material": "BiInO₃/BaTiO₃ on BaTiO₃(001)", "family": "junctions of perovskite oxides", "design": {"substrate": "BaTiO3", "face": "001", "first": "BiInO3", "second": "BaTiO3"}, "junction": "BiInO₃/BaTiO₃ on BaTiO₃(001)", "structure": "perovskite", "substrate": "BaTiO₃", "face": "(001)", "method": {"program": "dft", "version": "0.2.0 for most permittivities and relaxations of superlattices", "settings": "PAW at 520 eV. Each layer is relaxed in r²SCAN as a strained bulk crystal. Its band edges are those of a dielectric-dependent hybrid, which is PBE0 with its share of exact exchange set once to the inverse of the layer's electronic permittivity in r²SCAN. r²SCAN adds the shifts from a finer k-mesh and from spin–orbit coupling. The potentials at the atoms of an r²SCAN superlattice line up the two layers, whose middles are held while the interfaces relax, and the barriers are the mean of its two interfaces'."}, "check_against_measurements": {"summary": "The barrier for holes was compared with five measured junctions (Schafranek et al., 2011; Treske et al., 2015; Baniecki et al., 2017; Kim et al., 2019; Hoffmann et al., 2026), which are too few for a verdict. Two of the five are photoemission values that their authors think 0.3 and 0.4 eV too small, and two more junctions were left out since laboratories disagree. Its mean error was 0.58 eV in a value, more than the measured values' mean size of 0.34 eV, and 0.43 eV in a change between two junctions, which beats predicting no change (0.73 eV) only through one of the five. Two barriers calculated as 1.1 eV were measured as 0.16 and 0.30 eV, and one calculated as −0.54 eV as 0.15 eV. HSE06, which hadn't been chosen beforehand, did better on the same five, with 0.37 eV in a value and 0.16 eV in a change. The barrier for electrons did worse than predicting no change, with a mean error of 1.2 eV on six junctions, whose values were derived from valence offsets and gaps, or from tunnelling fits that their authors call underestimates (Kim et al., 2017 and 2019; Cho et al., 2021). Alloys and the gaps are unchecked.", "properties": {"barrier for holes": {"bar": "missed, with too few cases, an error in a change of 0.43 eV, against a bar of 0.35 and 0.73 for predicting no change, and an error in a value of 0.58 eV, against a bar of 0.17", "least_change_taken_as_resolved": "0.75 eV"}}, "failed": {"barrier for electrons": "an error in a change of 0.83 eV, against a bar of 0.13 and 0.27 for predicting no change"}}, "warnings": "An alloy is one small ordered cell, the interfaces are undoped, and the atoms don't vibrate. Whether a layer could be grown, or would relax its strain, separate or take another structure, is untested. Each bulk layer keeps a centre of inversion, so a ferroelectric is calculated unpolarised. The superlattice's free planes can polarise. In five junctions with a titanate, barring their moves in the plane changed the r²SCAN line-up by up to 0.05 eV. Relaxed in the DFT code's r²SCAN, eleven alloys' lattice constants lay from 0.1% below to 0.8% above the interpolated ones, so an alloy's strains can be out by that much. Two B cations in equal amounts are in rock-salt order, whose gap may be far from a random alloy's. The layers share an AO plane at one interface and a BO₂ plane at the other, and the barriers are the mean of the two. Those planes leave no charge even where the cations' valences differ, so any electron gas is left out.", "definitions": "The barrier for electrons is the second layer's conduction edge less the first's, and that for holes is the first's valence edge less the second's. Of the four methods, the last is the result, and the only one that the check against measurements speaks of. The substrate only sets the lattice in the plane. Strain is positive under tension, against a lattice that in an alloy is interpolated linearly between calculated ones.", "barriers_from_the_first_layer_into_the_second_eV": {"r²SCAN": {"electrons": -1.606, "holes": 0.594}, "HSE06": {"electrons": -1.447, "holes": 0.821}, "dielectric-dependent hybrid": {"electrons": -1.473, "holes": 0.694}, "that hybrid with spin–orbit coupling": {"electrons": -1.049, "holes": 0.666}}, "calculated_alignment": "staggered (type II)", "layers": [{"material": "BiInO₃", "is_an_ordered_model_of_an_alloy": false, "strains_along_the_cell_vectors_in_the_plane_percent": [-2.47, -2.47], "principal_strains_in_the_plane_percent": [-2.47, -2.47], "strain_along_the_growth_percent": 2.9, "mean_bonds_A": {"In–O": 2.166}, "mean_B_O_B_angles_degrees": {"in the plane": 139.0, "across the plane": 141.2}, "electronic_permittivity_r2scan": 5.74, "share_of_exact_exchange": 0.174, "orbitals_of_the_edges_r2scan": {"valence": {"O 2p": 0.765, "In 4d": 0.007, "Bi 6s": 0.202, "Bi 6p": 0.017}, "conduction": {"O 2s": 0.16, "O 2p": 0.067, "In 5s": 0.258, "In 5p": 0.058, "Bi 6s": 0.02, "Bi 6p": 0.435}}, "gap_eV": {"r²SCAN": 3.185, "HSE06": 3.848, "dielectric-dependent hybrid": 3.982, "that hybrid with spin–orbit coupling": 3.57}, "structure_before_relaxing_A": {"symbols": ["O", "O", "O", "O", "O", "O", "O", "O", "O", "O", "O", "O", "In", "In", "In", "In", "Bi", "Bi", "Bi", "Bi"], "cell": [[5.649, 0.0, 0.0], [0.0, 5.649, 0.0], [0.0, 0.0, 8.314787]], "positions": [[1.271025, 1.553475, -0.207873], [4.095525, 1.271025, 0.207873], [1.553475, 4.377975, -0.207873], [4.377975, 4.095525, 0.207873], [0.282446, 0.0, 2.078697], [2.542054, 2.8245, 2.078697], [1.271025, 1.553475, 4.365266], [4.095525, 1.271025, 3.949521], [1.553475, 4.377975, 4.365266], [4.377975, 4.095525, 3.949521], [-0.282446, 0.0, 6.23609], [3.106946, 2.8245, 6.23609], [0.0, 0.0, 0.0], [2.8245, 2.8245, 0.0], [0.0, 0.0, 4.157393], [2.8245, 2.8245, 4.157393], [2.8245, 0.0, 2.078697], [0.0, 2.8245, 2.078697], [2.8245, 0.0, 6.23609], [0.0, 2.8245, 6.23609]]}, "structure_after_relaxing_A": {"symbols": ["O", "O", "O", "O", "O", "O", "O", "O", "O", "O", "O", "O", "In", "In", "In", "In", "Bi", "Bi", "Bi", "Bi"], "cell": [[5.649, 0.0, 0.0], [0.0, 5.649, 0.0], [0.0, 0.0, 8.428752]], "positions": [[1.0095, 1.776312, 7.915405], [3.834, 1.048188, 0.513346], [1.815, 4.600812, 7.915405], [4.6395, 3.872688, 0.513346], [0.715085, 0.201794, 2.107188], [2.109415, 3.026294, 2.107188], [1.0095, 1.776312, 4.727722], [3.834, 1.048188, 3.701029], [1.815, 4.600812, 4.727722], [4.6395, 3.872688, 3.701029], [4.933915, -0.201794, 6.321564], [3.539585, 2.622706, 6.321564], [0.0, 0.0, 0.0], [2.8245, 2.8245, 0.0], [-0.0, 0.0, 4.214376], [2.8245, 2.8245, 4.214376], [2.888244, -0.22137, 2.107188], [-0.063744, 2.60313, 2.107188], [2.760756, 0.22137, 6.321564], [0.063744, 3.04587, 6.321564]]}}, {"material": "BaTiO₃", "is_an_ordered_model_of_an_alloy": false, "strains_along_the_cell_vectors_in_the_plane_percent": [0.0, 0.0], "principal_strains_in_the_plane_percent": [0.0, 0.0], "strain_along_the_growth_percent": -0.01, "mean_bonds_A": {"Ti–O": 1.997}, "mean_B_O_B_angles_degrees": {"in the plane": 180.0, "across the plane": 180.0}, "electronic_permittivity_r2scan": 6.04, "share_of_exact_exchange": 0.165, "orbitals_of_the_edges_r2scan": {"valence": {"O 2p": 1.0}, "conduction": {"Ti 3d": 1.0}}, "gap_eV": {"r²SCAN": 2.173, "HSE06": 3.222, "dielectric-dependent hybrid": 3.203, "that hybrid with spin–orbit coupling": 3.187}, "structure_before_relaxing_A": {"symbols": ["O", "O", "O", "O", "O", "O", "O", "O", "O", "O", "O", "O", "Ti", "Ti", "Ti", "Ti", "Ba", "Ba", "Ba", "Ba"], "cell": [[5.649, 0.0, 0.0], [0.0, 5.649, 0.0], [0.0, 0.0, 7.988]], "positions": [[1.271025, 1.553475, -0.199722], [4.095525, 1.271025, 0.199722], [1.553475, 4.377975, -0.199722], [4.377975, 4.095525, 0.199722], [0.282418, 0.0, 1.997], [2.542082, 2.8245, 1.997], [1.271025, 1.553475, 4.193722], [4.095525, 1.271025, 3.794278], [1.553475, 4.377975, 4.193722], [4.377975, 4.095525, 3.794278], [-0.282418, 0.0, 5.991], [3.106918, 2.8245, 5.991], [0.0, 0.0, 0.0], [2.8245, 2.8245, 0.0], [0.0, 0.0, 3.994], [2.8245, 2.8245, 3.994], [2.8245, 0.0, 1.997], [0.0, 2.8245, 1.997], [2.8245, 0.0, 5.991], [0.0, 2.8245, 5.991]]}, "structure_after_relaxing_A": {"symbols": ["O", "O", "O", "O", "O", "O", "O", "O", "O", "O", "O", "O", "Ti", "Ti", "Ti", "Ti", "Ba", "Ba", "Ba", "Ba"], "cell": [[5.649, 0.0, 0.0], [0.0, 5.649, 0.0], [0.0, 0.0, 7.987592]], "positions": [[1.412402, 1.412211, 7.987475], [4.236902, 1.412289, 0.000116], [1.412098, 4.236711, 7.987475], [4.236598, 4.236789, 0.000116], [0.000198, -4.3e-05, 1.996898], [2.824302, 2.824457, 1.996898], [1.412402, 1.412211, 3.993912], [4.236902, 1.412289, 3.99368], [1.412098, 4.236711, 3.993912], [4.236598, 4.236789, 3.99368], [5.648802, 4.3e-05, 5.990694], [2.824698, 2.824543, 5.990694], [0.0, 0.0, -0.0], [2.8245, 2.8245, -0.0], [-0.0, 0.0, 3.993796], [2.8245, 2.8245, 3.993796], [2.824537, -9e-06, 1.996898], [-3.7e-05, 2.824491, 1.996898], [2.824463, 9e-06, 5.990694], [3.7e-05, 2.824509, 5.990694]]}}], "superlattice": {"thicknesses_A": {"BaTiO₃": 22.0, "BiInO₃": 27.4}, "atoms_held": [1, 3, 6, 8, 11, 14, 17, 20, 23, 26, 29, 31, 34, 36, 39, 42, 45, 48, 51, 53, 56, 59, 63, 66, 70, 73, 76, 79, 82, 85, 89, 92, 95, 98, 102, 105, 108, 111, 115, 118], "structure_before_relaxing_A": {"symbols": ["O", "O", "O", "O", "O", "O", "O", "O", "O", "O", "O", "O", "O", "O", "O", "O", "O", "O", "O", "O", "O", "O", "O", "O", "O", "O", "O", "O", "O", "O", "O", "O", "O", "Ti", "Ti", "Ti", "Ti", "Ti", "Ti", "Ti", "Ti", "Ti", "Ti", "Ti", "Ba", "Ba", "Ba", "Ba", "Ba", "Ba", "Ba", "Ba", "Ba", "Ba", "Ba", "O", "O", "O", "O", "O", "O", "O", "O", "O", "O", "O", "O", "O", "O", "O", "O", "O", "O", "O", "O", "O", "O", "O", "O", "O", "O", "O", "O", "O", "O", "O", "O", "O", "O", "O", "O", "O", "O", "O", "In", "In", "In", "In", "In", "In", "In", "In", "In", "In", "In", "In", "In", "Bi", "Bi", "Bi", "Bi", "Bi", "Bi", "Bi", "Bi", "Bi", "Bi", "Bi", "Bi", "Bi"], "cell": [[5.649, 0.0, 0.0], [0.0, 5.649, 0.0], [0.0, 0.0, 49.359322]], "positions": [[1.412402, 1.412211, 49.359205], [1.412402, 1.412211, 7.987475], [1.412402, 1.412211, 15.975067], [4.236902, 1.412289, 7.987708], [4.236902, 1.412289, 15.9753], [1.412098, 4.236711, 49.359205], [1.412098, 4.236711, 7.987475], [1.412098, 4.236711, 15.975067], [4.236598, 4.236789, 7.987708], [4.236598, 4.236789, 15.9753], [0.000198, 5.648957, 1.996898], [0.000198, 5.648957, 9.98449], [0.000198, 5.648957, 17.972082], [2.824302, 2.824457, 1.996898], [2.824302, 2.824457, 9.98449], [2.824302, 2.824457, 17.972082], [1.412402, 1.412211, 3.993912], [1.412402, 1.412211, 11.981504], [1.412402, 1.412211, 19.969096], [4.236902, 1.412289, 3.99368], [4.236902, 1.412289, 11.981272], [4.236902, 1.412289, 19.968864], [1.412098, 4.236711, 3.993912], [1.412098, 4.236711, 11.981504], [1.412098, 4.236711, 19.969096], [4.236598, 4.236789, 3.99368], [4.236598, 4.236789, 11.981272], [4.236598, 4.236789, 19.968864], [5.648802, 4.3e-05, 5.990694], [5.648802, 4.3e-05, 13.978286], [2.824698, 2.824543, 5.990694], [2.824698, 2.824543, 13.978286], [2.824698, 2.824543, 21.965878], [-0.0, -0.0, 0.0], [-0.0, -0.0, 7.987592], [-0.0, -0.0, 15.975184], [2.8245, 2.8245, 7.987592], [2.8245, 2.8245, 15.975184], [-0.0, -0.0, 3.993796], [-0.0, -0.0, 11.981388], [-0.0, -0.0, 19.96898], [2.8245, 2.8245, 3.993796], [2.8245, 2.8245, 11.981388], [2.8245, 2.8245, 19.96898], [2.824537, 5.648991, 1.996898], [2.824537, 5.648991, 9.98449], [2.824537, 5.648991, 17.972082], [5.648963, 2.824491, 1.996898], [5.648963, 2.824491, 9.98449], [5.648963, 2.824491, 17.972082], [2.824463, 9e-06, 5.990694], [2.824463, 9e-06, 13.978286], [3.7e-05, 2.824509, 5.990694], [3.7e-05, 2.824509, 13.978286], [3.7e-05, 2.824509, 21.965878], [1.0095, 1.776312, 23.559719], [1.0095, 1.776312, 31.988471], [1.0095, 1.776312, 40.417223], [3.834, 1.048188, 24.586412], [3.834, 1.048188, 33.015164], [3.834, 1.048188, 41.443916], [3.834, 1.048188, 0.513346], [1.815, 4.600812, 23.559719], [1.815, 4.600812, 31.988471], [1.815, 4.600812, 40.417223], [4.6395, 3.872688, 24.586412], [4.6395, 3.872688, 33.015164], [4.6395, 3.872688, 41.443916], [4.6395, 3.872688, 0.513346], [0.715085, 0.201794, 26.180254], [0.715085, 0.201794, 34.609006], [0.715085, 0.201794, 43.037758], [2.109415, 3.026294, 26.180254], [2.109415, 3.026294, 34.609006], [2.109415, 3.026294, 43.037758], [1.0095, 1.776312, 28.800788], [1.0095, 1.776312, 37.22954], [1.0095, 1.776312, 45.658292], [3.834, 1.048188, 27.774095], [3.834, 1.048188, 36.202847], [3.834, 1.048188, 44.631599], [1.815, 4.600812, 28.800788], [1.815, 4.600812, 37.22954], [1.815, 4.600812, 45.658292], [4.6395, 3.872688, 27.774095], [4.6395, 3.872688, 36.202847], [4.6395, 3.872688, 44.631599], [4.933915, 5.447206, 21.965878], [4.933915, 5.447206, 30.39463], [4.933915, 5.447206, 38.823382], [4.933915, 5.447206, 47.252134], [3.539585, 2.622706, 30.39463], [3.539585, 2.622706, 38.823382], [3.539585, 2.622706, 47.252134], [-0.0, -0.0, 24.073066], [-0.0, -0.0, 32.501818], [-0.0, -0.0, 40.93057], [2.8245, 2.8245, 24.073066], [2.8245, 2.8245, 32.501818], [2.8245, 2.8245, 40.93057], [2.8245, 2.8245, 0.0], [-0.0, -0.0, 28.287442], [-0.0, -0.0, 36.716194], [-0.0, -0.0, 45.144946], [2.8245, 2.8245, 28.287442], [2.8245, 2.8245, 36.716194], [2.8245, 2.8245, 45.144946], [2.888244, 5.42763, 26.180254], [2.888244, 5.42763, 34.609006], [2.888244, 5.42763, 43.037758], [5.585256, 2.60313, 26.180254], [5.585256, 2.60313, 34.609006], [5.585256, 2.60313, 43.037758], [2.760756, 0.22137, 21.965878], [2.760756, 0.22137, 30.39463], [2.760756, 0.22137, 38.823382], [2.760756, 0.22137, 47.252134], [0.063744, 3.04587, 30.39463], [0.063744, 3.04587, 38.823382], [0.063744, 3.04587, 47.252134]]}, "structure_after_relaxing_A": {"symbols": ["O", "O", "O", "O", "O", "O", "O", "O", "O", "O", "O", "O", "O", "O", "O", "O", "O", "O", "O", "O", "O", "O", "O", "O", "O", "O", "O", "O", "O", "O", "O", "O", "O", "Ti", "Ti", "Ti", "Ti", "Ti", "Ti", "Ti", "Ti", "Ti", "Ti", "Ti", "Ba", "Ba", "Ba", "Ba", "Ba", "Ba", "Ba", "Ba", "Ba", "Ba", "Ba", "O", "O", "O", "O", "O", "O", "O", "O", "O", "O", "O", "O", "O", "O", "O", "O", "O", "O", "O", "O", "O", "O", "O", "O", "O", "O", "O", "O", "O", "O", "O", "O", "O", "O", "O", "O", "O", "O", "O", "In", "In", "In", "In", "In", "In", "In", "In", "In", "In", "In", "In", "In", "Bi", "Bi", "Bi", "Bi", "Bi", "Bi", "Bi", "Bi", "Bi", "Bi", "Bi", "Bi", "Bi"], "cell": [[5.649, 0.0, 0.0], [0.0, 5.649, 0.0], [0.0, 0.0, 49.359322]], "positions": [[1.163209, 1.536135, 48.982981], [1.412402, 1.412211, 7.987475], [1.358177, 1.383163, 15.966508], [4.236902, 1.412289, 7.987708], [4.184621, 1.427618, 15.976917], [1.6061, 4.552663, 48.914422], [1.412098, 4.236711, 7.987475], [1.359433, 4.250513, 15.956768], [4.236598, 4.236789, 7.987708], [4.184087, 4.210436, 15.971717], [0.098569, 5.62144, 1.933815], [0.000198, 5.648957, 9.98449], [-0.010714, 5.619446, 17.960757], [2.746899, 2.815018, 2.07277], [2.824302, 2.824457, 9.98449], [2.769891, 2.821853, 17.94871], [1.399806, 1.32983, 4.017393], [1.412402, 1.412211, 11.981504], [1.337, 1.376012, 19.966771], [4.270768, 1.342751, 3.965772], [4.236902, 1.412289, 11.981272], [4.187333, 1.409935, 19.869872], [1.410671, 4.173491, 4.032322], [1.412098, 4.236711, 11.981504], [1.359544, 4.239533, 20.001423], [4.214775, 4.18485, 3.9773], [4.236598, 4.236789, 11.981272], [4.171893, 4.184901, 19.933503], [5.638753, -0.016206, 5.990841], [5.648802, 4.3e-05, 13.978286], [2.832606, 2.803013, 6.012467], [2.824698, 2.824543, 13.978286], [2.906924, 2.551773, 21.898936], [-0.085506, 0.066441, -0.055263], [0.0, 0.0, 7.987592], [0.106042, -0.006166, 15.964683], [2.8245, 2.8245, 7.987592], [2.926677, 2.822449, 15.968132], [0.012189, 0.077727, 4.008285], [0.0, 0.0, 11.981388], [0.123773, 0.01191, 19.931107], [2.815143, 2.918216, 3.981906], [2.8245, 2.8245, 11.981388], [2.945189, 2.84323, 19.927595], [2.808134, 5.643195, 2.007001], [2.824537, 5.648991, 9.98449], [2.862416, 5.645255, 17.968105], [5.647407, 2.807465, 2.026661], [5.648963, 2.824491, 9.98449], [5.685894, 2.81779, 17.954364], [2.828304, 0.011143, 6.005473], [2.824463, 9e-06, 13.978286], [-0.002902, 2.832406, 6.007175], [3.7e-05, 2.824509, 13.978286], [0.087796, 2.897912, 21.953297], [1.007572, 1.895547, 24.151071], [1.0095, 1.776312, 31.988471], [1.005322, 1.785782, 40.410694], [3.903092, 1.034682, 24.030801], [3.834, 1.048188, 33.015164], [3.827716, 1.048966, 41.428949], [4.111345, 1.142837, 0.071716], [1.918755, 4.675716, 23.596117], [1.815, 4.600812, 31.988471], [1.808975, 4.601379, 40.411819], [4.659612, 3.910679, 24.565856], [4.6395, 3.872688, 33.015164], [4.621243, 3.897336, 41.453383], [4.633025, 4.010038, -0.015792], [0.707938, 0.177169, 26.287427], [0.715085, 0.201794, 34.609006], [0.747308, 0.234206, 43.007911], [2.161566, 3.208302, 26.243096], [2.109415, 3.026294, 34.609006], [2.126412, 3.022263, 43.030284], [0.927807, 1.84298, 28.774898], [1.0095, 1.776312, 37.22954], [1.265138, 1.613631, 45.834089], [3.709987, 1.029248, 27.888004], [3.834, 1.048188, 36.202847], [3.953916, 1.103015, 44.540341], [1.702397, 4.575911, 28.895052], [1.815, 4.600812, 37.22954], [1.885837, 4.632634, 45.576122], [4.404174, 4.063802, 27.614138], [4.6395, 3.872688, 36.202847], [4.763685, 3.82268, 44.723748], [5.344945, 5.657512, 21.902922], [4.902988, 5.453014, 30.417239], [4.933915, 5.447206, 38.823382], [5.161063, 5.439745, 47.235448], [3.531761, 2.649994, 30.41285], [3.539585, 2.622706, 38.823382], [3.474374, 2.660616, 47.173273], [0.156785, -0.015689, 24.124767], [0.0, 0.0, 32.501818], [0.002063, 0.009137, 40.921013], [2.855236, 2.878078, 24.095858], [2.8245, 2.8245, 32.501818], [2.820932, 2.828781, 40.925694], [2.837831, 2.870577, -0.113661], [-0.056934, 0.024089, 28.321195], [0.0, 0.0, 36.716194], [0.054651, 0.033755, 45.124441], [2.8143, 2.855558, 28.351682], [2.8245, 2.8245, 36.716194], [2.846091, 2.835878, 45.108842], [2.958487, 5.388245, 26.215813], [2.888244, 5.42763, 34.609006], [2.902629, 5.443979, 43.04011], [5.735846, 2.587482, 26.091077], [5.585256, 2.60313, 34.609006], [5.581643, 2.619357, 43.019822], [3.124732, 0.279424, 22.046571], [2.743492, 0.237131, 30.387909], [2.760756, 0.22137, 38.823382], [2.637104, 0.283527, 47.226769], [0.076425, 3.066957, 30.432881], [0.063744, 3.04587, 38.823382], [-0.060444, 3.206127, 47.352356]]}}, "run_times": ["r²SCAN relaxation of a strained layer in the DFT code, 4 runs (20 atoms): 22 to 80 s each on 16 vCPUs (AMD EPYC, Intel Xeon).", "r²SCAN bands and permittivity of a strained layer in the DFT code, 2 runs (20 atoms): 69 to 106 s each on 16 vCPUs (AMD EPYC, Intel Xeon).", "r²SCAN, HSE06, dielectric-dependent hybrid and spin–orbit levels of a strained layer in the DFT code, 2 runs (20 atoms): 122 to 199 s each on 16 vCPUs (AMD EPYC, Intel Xeon).", "r²SCAN relaxation of the superlattice (120 atoms): 580 s on 16 vCPUs (Intel Xeon)."]}